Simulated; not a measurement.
{"formula": "MgSe", "space_group": "P6_3mc", "property": "point defect", "of": {"defect": "Zn on Mg's site"}, "method": {"name": "r²SCAN+rVV10 supercell at one k-point, searched from several starting structures in PBEsol, corrected for its size, and set against HSE06's band edges", "program": "VASP 6.6.1, with our DFT code for the band edges and the permittivity, and pydefect 0.10.1 for the correction", "known_error": "This sort of defect wasn't checked systematically, but donors' levels deeper than 0.1 eV were 0.4 eV from measured ones on average, and anion vacancies' 0.6 eV; formation energies were 0.5 eV off for Schottky and Frenkel pairs, nearly all in halides, and a like calculation of neutral oxygen vacancies was 0.8 eV off."}, "notes": ["Charges from +2 to −2 were calculated, in a supercell of 48 atoms whose images lie 10.8 Å apart. There, at one mean-value k-point, away from Γ, VASP relaxed twelve defect structures with PBEsol, and then, with r²SCAN+rVV10, the best at each charge that the defect held. A relaxation stops, often at its first step in the second functional, once it is predicted to gain under 4 meV more in the first or 8 meV in the second, and that gain is counted. One that runs out of steps may have up to 50 meV left. The size correction (after Kumagai and Oba) uses a static permittivity of 6.5 to 7.0 by axis.", "An electron that might trap itself beside it wasn't sought. Only the nearest neighbours are listed, so longer bonds may be left out.", "The remaining notes are on the crystal's structure and ground state.", "A real form can lie above another if it is made at high pressure or temperature. DFT can also misrank two forms, as r²SCAN puts rutile above anatase, and hcp Co above bcc.", "The gap in r²SCAN+rVV10 is typically 20 to 30% too narrow, by our tests."], "caution": "Some of these results are doubtful; see the notes after them.", "values": {"stable_charges": null, "transition_levels": null, "formation_energy_with_fermi_level_at_valence_band_top_eV": null, "formation_energy_with_fermi_level_in_mid_gap_eV": null}, "structure": {"cell": {"a": 4.208, "c": 6.791}, "sites": [["Mg", "2b", "1/3", "2/3", 0], ["Se", "2b", "1/3", "2/3", 0.3787]], "relaxed_in": "r²SCAN+rVV10", "starting_structure": "a calculated one from the Materials Project"}, "ground_state": {"method": "r²SCAN+rVV10", "program": "our DFT code", "energy_above_hull_meV_per_atom": 19, "magnetic_order": "none"}, "notes_on_the_results": {"notes": ["The band edges are HSE06's, by our DFT code, 3.7 eV apart. Aligned by the mean electrostatic potential, HSE06's valence-band top lies 0.33 eV below r²SCAN+rVV10's, and its conduction-band bottom 0.03 eV above r²SCAN+rVV10's, whose gap is 3.32 eV with the supercell's settings. Unless it is said below, a deep level stays put while those edges move, so its depth changes by that edge's shift.", "The defect's levels aren't settled, since at a charge of +2 the whole cell rearranged. Started from the same rearrangement, the perfect supercell gains nothing that matters in PBEsol, so the rearrangement is the defect's own, and reaches too far for this cell.", "The study goes on without counting those runs of the defect, so none of the numbers below is settled. That leaves no calculated state at a charge of +2, though one there may be stable. It may lie far lower, so any formation energy below may be far too high, and any charge beyond those that were calculated is a guess. As the Fermi level rises through the gap, the defect's charge goes from +1 to 0. (+1/0) lies 0.11 eV above the valence-band top and 3.57 eV below the conduction-band bottom: its hole traps itself on a single Se (one with 3 Mg and 1 Zn neighbours), though it is at the point of spreading. That comes from the closed shell's own orbital, counted from the band edge, which avoids the self-interaction that spreads such a carrier. This level moves with that edge, so HSE06's shift is no part of its depth. In our tests a carrier that spreads this far over its neighbours came out 0.2 to 0.3 eV too deep in a cell of the usual size. This study doesn't try the perfect crystal, which may trap a hole as deeply by itself.", "At a charge of 0, it has 4 Se at 2.47 Å, where Mg had 4 Se at 2.57 Å. At a charge of +1 the defect has the trapped hole. 34% of its orbital is on one Se, with 13% on another Se nearby. The first Se's bond to Zn, of 2.47 Å, lengthens by 0.18 Å, and its 3 bonds to Mg, of 2.58 Å, lengthen by between 0.03 and 0.08 Å.", "Formation energy, not settled: 0.15 eV with the Fermi level in mid-gap (0.04 eV at the valence-band top and 0.15 eV at the conduction-band bottom), under the conditions of growth that favour the defect most, with chemical potentials, counted from the elements at 0 K, of 0.00 eV for Zn and −1.25 eV for Mg, in equilibrium with solid ZnSe from the Materials Project.", "At a charge of +2 at least one starting structure didn't settle, or rearranged the whole cell, and is left out.", "These further numbers aren't settled. A state at a charge of +2 isn't counted, since the whole cell rearranged. If it is counted, then by r²SCAN+rVV10's own states, at +2 and 0, without the trapped one, the uncounted state at a charge of +2 misses being stable by 0.38 eV. The distortion that traps the hole costs 0.32 eV, so that its light would peak at 3.25 eV.", "The remaining notes are on the crystal's structure and ground state.", "The crystal lies 19 meV per atom above another structure of this formula, a measured one (COD 9008673) in space group Fm-3m."]}, "run_times": {"this_property": ["Our DFT code, r²SCAN single point, 2 runs (4 atoms): 3 s (144 k-points) and 4 s (486 k-points) on 4 vCPUs (AMD EPYC).", "Our DFT code, r²SCAN single point with band energies, 3 runs (4 atoms): from 2 s (144 k-points, bands at 3 k-points) to 5 s (144 k-points, bands at 64 k-points) on 4 vCPUs (AMD EPYC), summing to 10 s.", "Our DFT code, HSE06 single point with band energies (4 atoms, 75 k-points, bands at 1 k-point): 11 s on 16 vCPUs (Intel Xeon).", "Our DFT code, r²SCAN DFPT Γ-point phonons, permittivity and Born charges with their ground state (4 atoms, 144 k-points, 144-point k-mesh for the field's response in a reduced basis): 48 s on 4 vCPUs (AMD EPYC).", "pydefect, finite-size charge corrections, 17 runs: 2 to 3 s each on 4 vCPUs (Intel Xeon), summing to 39 s.", "Its runs, timed or not, include those on the perfect crystal, and any on an element, but not those behind its hull of competing phases."]}}